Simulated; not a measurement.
{"formula": "Sc3ZrTi", "space_group": "Amm2", "property": "magnetic moments under pressure", "method": {"name": "r²SCAN, from cells of slightly less and more volume with the shape and atoms relaxed, at 0 K", "program": "dft", "known_error": "In our tests of r²SCAN on three strongly magnetic metals, the net moment's fall with pressure was within 12% of the measured one in two of them, but three times too small in YFe₂, and in 29 crystals whose d ln m/d ln V was 1 or more, another meta-GGA found no magnetic order in half, and typically differed by a factor of two in the rest."}, "notes": ["The remaining notes are on the crystal's structure and ground state.", "r²SCAN can give a metal moments that are too large, or that the real one lacks, and can choose the wrong order."], "structure": {"cell": {"a": 3.136, "b": 4.963, "c": 14.738}, "sites": [["Sc", "2a", 0, 0, 0], ["Sc", "2a", 0, 0, 0.207], ["Sc", "2b", 0.5, 0, 0.3934], ["Zr", "2b", 0.5, 0, 0.6224], ["Ti", "2a", 0, 0, 0.8009]], "relaxed_in": "r²SCAN", "starting_structure": "a calculated one from the Alexandria database"}, "values": {"log_moment_slope_with_log_volume": 2.48, "hydrostatic_bulk_modulus_GPa": 66.8}, "ground_state": {"method": "r²SCAN", "program": "dft", "energy_above_hull_meV_per_atom": 78, "magnetic_order": "ferrimagnetic"}, "notes_on_the_results": {"notes": ["With 2% less and more volume (steps of 0.02 in ln V), and the shape and atoms relaxed, in the same magnetic order, the pressure changes by +1.38 and −1.29 GPa, which is a bulk modulus of 66.8 GPa. Each 1% of volume changes a by 0.32%, b by 0.29% and c by 0.39%.", "The integral of the spin density's size, which is 0.41 μB per atom, changes by −4.89% when squeezed and by +5.05% when stretched, so d ln m/d ln V is 2.48. The net moment changes by +0.009 and −0.007 μB per formula unit."]}, "run_times": {"this_property": ["r²SCAN relaxation in a fixed cell, 6 runs (5 atoms, 768 k-points, spin-polarised, 3 steps): 21 to 83 s each on 16 vCPUs, summing to 3.9 min."]}}